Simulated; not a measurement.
{"formula": "Mn5Ge2", "space_group": "Ibam", "property": "vacancy", "of": {"defect": "Mn vacancy", "site": ["Mn", "4a", 0, 0, 0.25], "charge": 0}, "method": {"name": "r²SCAN supercell, relaxed in a fixed cell", "program": "dft", "known_error": "In 25 pure metals the vacancy's energy was 0.3 eV from the measured one on average and up to 1.1 eV off; no alloy or metallic compound was checked, and of magnetic compounds only two oxides, whose O vacancies were 0.3 and 0.9 eV too high."}, "notes": ["It is in a ferrimagnetic supercell of 70 atoms that repeats every 10.6 Å.", "In the compound the chemical potential of Mn is at most its element's, and wherever it is lower, the vacancy costs less by as much.", "An element's sites are numbered in the order in which the structure lists them.", "The remaining notes are on the crystal's structure and ground state.", "r²SCAN can give a metal moments that are too large, or that the real one lacks, and can choose the wrong order.", "r²SCAN's large moments on Mn made several metals' volumes over 5% too large in our tests."], "caution": "The crystal's structure or ground state is in some doubt; see the notes after the results.", "structure": {"cell": {"a": 6.263, "b": 12.102, "c": 5.381}, "sites": [["Mn", "4a", 0, 0, 0.25], ["Mn", "8g", 0, 0.2314, 0.25], ["Mn", "8j", 0.1833, 0.4038, 0], ["Ge", "8j", 0.2244, 0.6185, 0]], "relaxed_in": "r²SCAN", "starting_structure": "a calculated one from the Materials Project"}, "values": {"formation_energy_with_its_atom_put_in_its_element_eV": 0.56, "the_same_with_no_atom_moved_eV": 0.67, "element_as": "antiferromagnetic δ-Mn (space group Im-3m, lower in r²SCAN than its usual form)", "change_of_net_moment_muB": 0.1}, "ground_state": {"method": "r²SCAN", "program": "dft", "energy_above_hull_meV_per_atom": 0, "magnetic_order": "ferrimagnetic"}, "notes_on_the_results": {"notes": ["Of the sites that DFT relaxed, the cheapest is Mn1.", "Relaxing moves the nearest atoms: 4 Ge by 0.01 Å inwards; 8 Mn by 0.05 Å inwards on average.", "A learned potential (PET-OMat) gave DFT its first guesses. It finds the crystal itself ready to distort, which may be its own error, so it didn't look for other minima, and one may be lower. Also relaxed: Mn2, 0.13 eV higher (its largest move is Mn's 0.12 Å); Mn3, 0.70 eV higher (its largest move is Ge's 0.10 Å). Part of that comparison is only on the relaxation's coarser k-points.", "The remaining notes are on the crystal's structure and ground state.", "Learned potentials relaxed some other structures of this formula and put them higher, and DFT didn't calculate them, so one may still be lower."]}, "run_times": {"this_property": ["The learned potential PET-OMat, relaxations of a supercell with a vacancy (69 atoms, 3 defect positions): 85 s on 16 vCPUs (AMD EPYC).", "r²SCAN relaxation in a fixed cell, 3 runs (69 atoms, 16 k-points, spin-polarised): from 2.1 min (4 steps) to 4.8 min (5 steps) on 16 vCPUs (AMD EPYC), summing to 10 min.", "r²SCAN single point, 4 runs (spin-polarised): from 57 s (14 atoms, 750 k-points) to 2.8 min (69 atoms, 16 k-points) on 16 vCPUs (AMD EPYC), summing to 7.6 min.", "r²SCAN single point (14 atoms, 80 k-points, spin-polarised): 27 s on 4 vCPUs (AMD EPYC).", "r²SCAN single point, 2 runs (69 atoms, 150 k-points, spin-polarised): 8.2 to 10 min each on 16 vCPUs (AMD EPYC).", "r²SCAN relaxation in a fixed cell (70 atoms, 16 k-points, spin-polarised, 4 steps): 2.4 min on 16 vCPUs (AMD EPYC).", "Together these used 11 vCPU-hours.", "Its runs, timed or not, include those on the perfect crystal, but not any shared ones behind its element's energy."]}}